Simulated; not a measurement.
{"material": "amorphous Ga₀.₉Mg₀.₁O₁.₄₅ on Ge", "family": "amorphous insulators on silicon, germanium and other cubic channels", "design": {"channel": "Ge", "host": "Ga", "guest": "Mg", "share": 0.1, "nitrogen": 0}, "what": "one periodic stack of amorphous Ga₀.₉Mg₀.₁O₁.₄₅ and Ge(001), with two interfaces", "formula": "Ga56Mg6Ge88O106", "method": "A stack is periodic, with two abrupt interfaces on Ge(001), and has no native oxide, interlayer, hydrogen or fixed charge. The insulator has just enough extra anions to take the electrons of the faces' cut bonds. The insulator was melted and quenched between the faces by the learned potential PET-MAD, with every mass set to 25 u, under restraints that keep the channel whole, its back bonds free of anions, the anions apart and the film unpolarised. Then r²SCAN relaxed it for up to about eight steps at one k-point, with the channel's inner planes held, and lined up the two sides by the potentials at their atoms. The insulator's edges are medians over 6 cells of the glass alone, which PET-MAD quenched and r²SCAN relaxed. They are from PBE0 with 1/ε∞ of exact exchange, in one snapshot of PET-MAD's zero-point and 300 K vibrations. The channel's edges are HSE06's at r²SCAN's lattice, with the valence edge raised as spin–orbit coupling raises r²SCAN's. The code is our DFT code, but for the channel's lattice and spin–orbit shift and the glass's ε∞, which are VASP's.", "check_against_measurements": {"summary": "This method failed its check, against internal photoemission from one group on 12 channels and photoemission from seven groups on silicon. Between channels, a change in the insulator's conduction edge over the channel's valence edge was 0.68 eV off (root mean square), where 0.5 was allowed and predicting no change gives 0.70. A change of insulator was 0.69 eV off for electrons, against 0.64, and 0.87 for holes, against 0.92. Without silica, both were about twice as far off as predicting no change. Against internal photoemission, the conduction edges of insulators other than silica lay 0.5 eV too low on silicon, on average, and 0.5 eV too high on germanium. Barriers for holes were 0.7 eV too high on average, and Al₂O₃'s and HfO₂'s on silicon 0.9 to 2.3 eV too high. Nine of the alloy channels weren't compared, SiGe among them. The channel's gap, which the barrier for electrons subtracts, is unchecked, as are the density, the permittivity and the bonds.", "properties": {}}, "caveats": ["The potential feels no long-range field, and it sets where the ions near the interface end up, and so the interface's dipole. Melting eight pairs again in r²SCAN moved their mean barriers by up to 0.7 eV, and the standard errors leave that out.", "A stack has a gap if r²SCAN gives it over 0.3 eV at its one k-point. The others are averaged in, and the mean is unsound if they are the majority.", "By our own rule, a cell is partly crystallised if its cations' strongest Bragg peak is over half a perfect crystal's. Glassy ones have 0.15 to 0.4 of it, and some lie between.", "The hybrid's gaps of these glasses can miss those of real films by about 2 eV either way. Silica's is 9.9 eV against a measured 8.9 (Afanas'ev and Stesmans, 2000)."], "this_stack": {"electron_barrier_ev": 0.216, "hole_barrier_ev": 3.992, "r2scan_gap_at_one_k_point_ev": 0.095}, "mean_of_all_stacks": {"electron_barrier_ev": 0.499, "hole_barrier_ev": 3.71, "percent_with_a_gap": 90.0}, "partly_crystallised": false, "strongest_bragg_peak_of_the_cations": 0.166, "mean_atom_of_the_channel_faces": {"bonds_to_insulator_anions": 2.125, "bonds_to_insulator_cations": 0.125, "bonds_along_the_face": 0.0, "share_with_under_four_bonds": 0.0}, "largest_force_left_ev_angstrom": 0.046, "quench_ps": 14.4, "structure_from_learned_potential": {"lattice_angstrom": [[11.361, 0.0, 0.0], [0.0, 11.361, 0.0], [0.0, 0.0, 33.352]], "sites_fractional": [["Ge", 0.0313, 0.0486, 0.4335], ["Ge", 0.248, 0.2429, 0.4184], ["Ge", 0.0233, 0.4829, 0.4332], ["Ge", 0.2978, 0.7776, 0.4305], ["Ge", 0.5088, 0.0012, 0.4277], ["Ge", 0.7324, 0.2433, 0.4279], ["Ge", 0.5504, 0.535, 0.4236], ["Ge", 0.77, 0.7446, 0.4135], ["Ge", 0.1292, 0.3766, 0.38], ["Ge", 0.3896, 0.1254, 0.3821], ["Ge", 0.1322, 0.8826, 0.392], ["Ge", 0.3887, 0.631, 0.385], ["Ge", 0.6357, 0.3808, 0.3817], ["Ge", 0.8831, 0.1341, 0.3866], ["Ge", 0.6342, 0.8828, 0.3822], ["Ge", 0.9097, 0.6163, 0.3823], ["Ge", 0.9998, 0.2541, 0.3402], ["Ge", 0.2532, 0.001, 0.3431], ["Ge", 0.0129, 0.761, 0.3426], ["Ge", 0.2575, 0.5068, 0.3421], ["Ge", 0.505, 0.2573, 0.3406], ["Ge", 0.7585, 0.009, 0.3419], ["Ge", 0.5055, 0.7569, 0.3407], ["Ge", 0.7637, 0.505, 0.3409], ["Ge", 0.125, 0.125, 0.2981], ["Ge", 0.375, 0.375, 0.2981], ["Ge", 0.125, 0.625, 0.2981], ["Ge", 0.375, 0.875, 0.2981], ["Ge", 0.625, 0.125, 0.2981], ["Ge", 0.875, 0.375, 0.2981], ["Ge", 0.625, 0.625, 0.2981], ["Ge", 0.875, 0.875, 0.2981], ["Ge", 0.0, 0.0, 0.2555], ["Ge", 0.25, 0.25, 0.2555], ["Ge", 0.0, 0.5, 0.2555], ["Ge", 0.25, 0.75, 0.2555], ["Ge", 0.5, 0.0, 0.2555], ["Ge", 0.75, 0.25, 0.2555], ["Ge", 0.5, 0.5, 0.2555], ["Ge", 0.75, 0.75, 0.2555], ["Ge", 0.125, 0.375, 0.2129], ["Ge", 0.375, 0.125, 0.2129], ["Ge", 0.125, 0.875, 0.2129], ["Ge", 0.375, 0.625, 0.2129], ["Ge", 0.625, 0.375, 0.2129], ["Ge", 0.875, 0.125, 0.2129], ["Ge", 0.625, 0.875, 0.2129], ["Ge", 0.875, 0.625, 0.2129], ["Ge", 0.0, 0.25, 0.1703], ["Ge", 0.25, 0.0, 0.1703], ["Ge", 0.0, 0.75, 0.1703], ["Ge", 0.25, 0.5, 0.1703], ["Ge", 0.5, 0.25, 0.1703], ["Ge", 0.75, 0.0, 0.1703], ["Ge", 0.5, 0.75, 0.1703], ["Ge", 0.75, 0.5, 0.1703], ["Ge", 0.125, 0.125, 0.1277], ["Ge", 0.375, 0.375, 0.1277], ["Ge", 0.125, 0.625, 0.1277], ["Ge", 0.375, 0.875, 0.1277], ["Ge", 0.625, 0.125, 0.1277], ["Ge", 0.875, 0.375, 0.1277], ["Ge", 0.625, 0.625, 0.1277], ["Ge", 0.875, 0.875, 0.1277], ["Ge", 0.0012, 0.0006, 0.0837], ["Ge", 0.2531, 0.2475, 0.0827], ["Ge", 0.996, 0.5046, 0.0869], ["Ge", 0.243, 0.7532, 0.0852], ["Ge", 0.5016, 0.9991, 0.0821], ["Ge", 0.7497, 0.2463, 0.0844], ["Ge", 0.5068, 0.498, 0.0859], ["Ge", 0.7451, 0.751, 0.0831], ["Ge", 0.1109, 0.3735, 0.0454], ["Ge", 0.3755, 0.1192, 0.0372], ["Ge", 0.1274, 0.879, 0.0392], ["Ge", 0.3815, 0.6313, 0.0486], ["Ge", 0.6289, 0.3734, 0.0416], ["Ge", 0.865, 0.1135, 0.0413], ["Ge", 0.6238, 0.8735, 0.0371], ["Ge", 0.874, 0.6239, 0.0424], ["Ge", 0.9855, 0.2501, 0.0048], ["Ge", 0.2749, 0.9693, 0.9914], ["Ge", 0.9801, 0.7678, 0.0012], ["Ge", 0.3096, 0.5006, 0.9972], ["Ge", 0.4881, 0.2672, 0.9993], ["Ge", 0.7691, 0.974, 0.994], ["Ge", 0.4798, 0.754, 1.0], ["Ge", 0.7852, 0.4681, 0.0005], ["O", 0.3244, 0.7357, 0.6266], ["Ga", 0.0313, 0.9553, 0.7734], ["Ga", 0.5303, 0.3968, 0.5126], ["Ga", 0.9131, 0.6158, 0.565], ["O", 0.8777, 0.8675, 0.9795], ["O", 0.3325, 0.1054, 0.5579], ["Ga", 0.8343, 0.0624, 0.9067], ["O", 0.6357, 0.3955, 0.6348], ["O", 0.5159, 0.496, 0.4717], ["Ga", 0.6282, 0.5847, 0.9316], ["O", 0.5027, 0.2373, 0.5219], ["O", 0.9478, 0.0445, 0.4779], ["Ga", 0.9078, 0.8579, 0.6897], ["Ga", 0.8147, 0.4098, 0.5029], ["O", 0.6305, 0.815, 0.8485], ["O", 0.8301, 0.7868, 0.46], ["O", 0.8167, 0.5383, 0.6074], ["Ga", 0.5215, 0.7835, 0.8908], ["O", 0.8556, 0.2159, 0.8043], ["Mg", 0.008, 0.2655, 0.7863], ["O", 0.2254, 0.973, 0.4997], ["O", 0.4272, 0.1412, 0.741], ["O", 0.0115, 0.4881, 0.5732], ["Ga", 0.2242, 0.2782, 0.6426], ["O", 0.4328, 0.9179, 0.8955], ["Ga", 0.3939, 0.2896, 0.7218], ["Ga", 0.443, 0.0481, 0.8608], ["Mg", 0.8928, 0.3935, 0.9199], ["Ga", 0.6949, 0.2391, 0.6373], ["Ga", 0.8111, 0.2507, 0.8562], ["O", 0.1623, 0.7998, 0.8867], ["O", 0.19, 0.3061, 0.5242], ["O", 0.8998, 0.3677, 0.981], ["Mg", 0.976, 0.536, 0.8391], ["O", 0.3894, 0.0027, 0.6352], ["O", 0.6716, 0.6345, 0.4389], ["Ga", 0.8448, 0.6075, 0.6726], ["O", 0.6774, 0.5942, 0.8757], ["O", 0.9151, 0.2997, 0.5291], ["O", 0.3723, 0.3645, 0.9828], ["Ga", 0.5942, 0.4681, 0.6833], ["O", 0.2117, 0.4276, 0.6693], ["O", 0.6647, 0.1771, 0.6854], ["O", 0.9027, 0.7117, 0.7176], ["Ga", 0.1815, 0.0393, 0.5455], ["O", 0.3247, 0.4241, 0.7427], ["Ga", 0.5408, 0.1231, 0.7787], ["O", 0.1649, 0.926, 0.5869], ["Ga", 0.5123, 0.7834, 0.7164], ["Ga", 0.1952, 0.1411, 0.8299], ["O", 0.8962, 0.4184, 0.4534], ["Ga", 0.3817, 0.6149, 0.826], ["O", 0.0788, 0.1932, 0.968], ["O", 0.6351, 0.1218, 0.4434], ["O", 0.6934, 0.4964, 0.7913], ["Ga", 0.556, 0.2936, 0.9088], ["O", 0.1354, 0.162, 0.4442], ["Ga", 0.2663, 0.9117, 0.8954], ["O", 0.0876, 0.1032, 0.792], ["O", 0.6646, 0.3224, 0.8689], ["O", 0.6522, 0.7582, 0.9235], ["O", 0.9255, 0.6054, 0.7884], ["O", 0.5327, 0.2688, 0.8016], ["O", 0.8915, 0.9299, 0.7979], ["O", 0.3055, 0.4139, 0.8762], ["O", 0.2816, 0.0222, 0.852], ["O", 0.6227, 0.7661, 0.7578], ["O", 0.4646, 0.4735, 0.8186], ["O", 0.4059, 0.7634, 0.8038], ["Ga", 0.3172, 0.8795, 0.6044], ["O", 0.511, 0.9998, 0.8136], ["Ga", 0.6632, 0.0343, 0.7084], ["Ga", 0.3783, 0.043, 0.6944], ["Ga", 0.1138, 0.9982, 0.6828], ["O", 0.1441, 0.5987, 0.7231], ["O", 0.2782, 0.5644, 0.9489], ["Ga", 0.5509, 0.8375, 0.8013], ["Ga", 0.9074, 0.1356, 0.5193], ["O", 0.7335, 0.0275, 0.9465], ["O", 0.6568, 0.8823, 0.5948], ["O", 0.6096, 0.1353, 0.6024], ["O", 0.6656, 0.4277, 0.5425], ["Ga", 0.3415, 0.2707, 0.5476], ["O", 0.2415, 0.5829, 0.8003], ["Ga", 0.256, 0.4259, 0.4895], ["Ga", 0.6637, 0.5002, 0.5909], ["O", 0.7618, 0.5076, 0.949], ["O", 0.4991, 0.9986, 0.4834], ["O", 0.5628, 0.2191, 0.956], ["Ga", 0.4347, 0.1274, 0.6039], ["Ga", 0.0844, 0.4565, 0.7024], ["Ga", 0.0259, 0.6808, 0.7551], ["O", 0.4193, 0.8633, 0.5582], ["Mg", 0.7653, 0.6309, 0.7588], ["O", 0.3746, 0.4276, 0.5304], ["O", 0.8872, 0.2197, 0.905], ["O", 0.9879, 0.9794, 0.7195], ["O", 0.0394, 0.1227, 0.5562], ["Ga", 0.7527, 0.7409, 0.878], ["O", 0.4458, 0.5273, 0.6678], ["Ga", 0.5606, 0.7802, 0.5621], ["Ga", 0.015, 0.8158, 0.907], ["O", 0.8547, 0.2627, 0.6208], ["Ga", 0.3692, 0.9039, 0.5045], ["O", 0.86, 0.4217, 0.859], ["O", 0.3333, 0.2077, 0.6789], ["Ga", 0.7424, 0.6893, 0.4916], ["Ga", 0.0899, 0.108, 0.9229], ["Ga", 0.9374, 0.4118, 0.6189], ["Ga", 0.564, 0.413, 0.7775], ["Ga", 0.7094, 0.4679, 0.8457], ["Mg", 0.2678, 0.7411, 0.7658], ["Ga", 0.3805, 0.5223, 0.91], ["O", 0.5688, 0.7443, 0.6658], ["O", 0.0351, 0.876, 0.6539], ["O", 0.1065, 0.1314, 0.6505], ["O", 0.5233, 0.4529, 0.9178], ["O", 0.3753, 0.6945, 0.7219], ["O", 0.326, 0.3329, 0.4519], ["O", 0.7566, 0.9268, 0.6827], ["Ga", 0.3119, 0.5477, 0.7036], ["Ga", 0.6074, 0.1319, 0.4991], ["Ga", 0.1465, 0.3686, 0.8761], ["O", 0.2758, 0.2726, 0.8084], ["O", 0.1281, 0.5121, 0.4724], ["Ga", 0.8041, 0.0578, 0.8042], ["O", 0.0838, 0.3655, 0.7471], ["Ga", 0.06, 0.3418, 0.5519], ["O", 0.8854, 0.0132, 0.6028], ["O", 0.6234, 0.7605, 0.515], ["O", 0.6854, 0.0642, 0.7632], ["Ga", 0.728, 0.0264, 0.5825], ["O", 0.0335, 0.7152, 0.9538], ["O", 0.4496, 0.2052, 0.8759], ["O", 0.221, 0.0075, 0.9396], ["O", 0.3711, 0.85, 0.9759], ["O", 0.3808, 0.9052, 0.4187], ["O", 0.4166, 0.6575, 0.8797], ["O", 0.1378, 0.203, 0.8796], ["O", 0.3395, 0.759, 0.4805], ["O", 0.5157, 0.9499, 0.709], ["O", 0.7162, 0.2934, 0.4794], ["Mg", 0.107, 0.5596, 0.9498], ["O", 0.51, 0.6331, 0.9673], ["Ga", 0.0058, 0.8755, 0.5998], ["O", 0.7549, 0.0801, 0.858], ["O", 0.1111, 0.8117, 0.7704], ["O", 0.7171, 0.5571, 0.7026], ["Ga", 0.9864, 0.1511, 0.6121], ["O", 0.5636, 0.6349, 0.5928], ["O", 0.9837, 0.9854, 0.9087], ["Ga", 0.2029, 0.4256, 0.7838], ["O", 0.8321, 0.5751, 0.5177], ["O", 0.5434, 0.3724, 0.7244], ["Ga", 0.6947, 0.823, 0.6447], ["O", 0.0845, 0.3976, 0.8249], ["O", 0.9521, 0.7671, 0.5657], ["O", 0.0517, 0.462, 0.9068], ["O", 0.1523, 0.4731, 0.0033], ["O", 0.7456, 0.0877, 0.5311], ["Ga", 0.4051, 0.324, 0.8375], ["O", 0.9543, 0.4835, 0.6694], ["O", 0.2482, 0.9617, 0.7076], ["O", 0.0765, 0.3053, 0.608], ["O", 0.909, 0.7314, 0.8767], ["O", 0.3549, 0.2765, 0.605], ["Ga", 0.457, 0.6589, 0.6355], ["O", 0.8358, 0.7466, 0.6449]]}, "structure_after_r2scan": {"lattice_angstrom": [[11.361, 0.0, 0.0], [0.0, 11.361, 0.0], [0.0, 0.0, 33.352]], "sites_fractional": [["Ge", 0.029, 0.0431, 0.4326], ["Ge", 0.2437, 0.2389, 0.4176], ["Ge", 0.0126, 0.4778, 0.4319], ["Ge", 0.292, 0.7724, 0.4291], ["Ge", 0.5028, 0.9954, 0.4267], ["Ge", 0.7265, 0.2361, 0.4262], ["Ge", 0.5437, 0.5278, 0.4225], ["Ge", 0.7654, 0.7423, 0.4135], ["Ge", 0.1244, 0.372, 0.3798], ["Ge", 0.387, 0.1226, 0.3823], ["Ge", 0.1288, 0.8781, 0.3923], ["Ge", 0.3848, 0.6272, 0.3848], ["Ge", 0.6325, 0.3764, 0.3812], ["Ge", 0.8812, 0.1292, 0.3866], ["Ge", 0.6305, 0.8785, 0.3823], ["Ge", 0.906, 0.6171, 0.3824], ["Ge", 0.9961, 0.2505, 0.3394], ["Ge", 0.2505, 0.9989, 0.3429], ["Ge", 0.0111, 0.759, 0.3415], ["Ge", 0.2534, 0.5037, 0.3414], ["Ge", 0.5018, 0.2541, 0.3398], ["Ge", 0.755, 0.0058, 0.3413], ["Ge", 0.5028, 0.7532, 0.3403], ["Ge", 0.7616, 0.5032, 0.3408], ["Ge", 0.125, 0.125, 0.2981], ["Ge", 0.375, 0.375, 0.2981], ["Ge", 0.125, 0.625, 0.2981], ["Ge", 0.375, 0.875, 0.2981], ["Ge", 0.625, 0.125, 0.2981], ["Ge", 0.875, 0.375, 0.2981], ["Ge", 0.625, 0.625, 0.2981], ["Ge", 0.875, 0.875, 0.2981], ["Ge", 0.0, 0.0, 0.2555], ["Ge", 0.25, 0.25, 0.2555], ["Ge", 0.0, 0.5, 0.2555], ["Ge", 0.25, 0.75, 0.2555], ["Ge", 0.5, 0.0, 0.2555], ["Ge", 0.75, 0.25, 0.2555], ["Ge", 0.5, 0.5, 0.2555], ["Ge", 0.75, 0.75, 0.2555], ["Ge", 0.125, 0.375, 0.2129], ["Ge", 0.375, 0.125, 0.2129], ["Ge", 0.125, 0.875, 0.2129], ["Ge", 0.375, 0.625, 0.2129], ["Ge", 0.625, 0.375, 0.2129], ["Ge", 0.875, 0.125, 0.2129], ["Ge", 0.625, 0.875, 0.2129], ["Ge", 0.875, 0.625, 0.2129], ["Ge", 0.0, 0.25, 0.1703], ["Ge", 0.25, 0.0, 0.1703], ["Ge", 0.0, 0.75, 0.1703], ["Ge", 0.25, 0.5, 0.1703], ["Ge", 0.5, 0.25, 0.1703], ["Ge", 0.75, 0.0, 0.1703], ["Ge", 0.5, 0.75, 0.1703], ["Ge", 0.75, 0.5, 0.1703], ["Ge", 0.125, 0.125, 0.1277], ["Ge", 0.375, 0.375, 0.1277], ["Ge", 0.125, 0.625, 0.1277], ["Ge", 0.375, 0.875, 0.1277], ["Ge", 0.625, 0.125, 0.1277], ["Ge", 0.875, 0.375, 0.1277], ["Ge", 0.625, 0.625, 0.1277], ["Ge", 0.875, 0.875, 0.1277], ["Ge", 0.0012, 0.9998, 0.0839], ["Ge", 0.2542, 0.247, 0.0825], ["Ge", 0.9974, 0.5023, 0.087], ["Ge", 0.2427, 0.7524, 0.0859], ["Ge", 0.5014, 0.9981, 0.0825], ["Ge", 0.749, 0.2461, 0.0846], ["Ge", 0.507, 0.4966, 0.0865], ["Ge", 0.7471, 0.7486, 0.0837], ["Ge", 0.1097, 0.3701, 0.0454], ["Ge", 0.3725, 0.1139, 0.037], ["Ge", 0.1289, 0.8781, 0.0395], ["Ge", 0.3773, 0.6269, 0.05], ["Ge", 0.6259, 0.3711, 0.0414], ["Ge", 0.8639, 0.1121, 0.0415], ["Ge", 0.6217, 0.8683, 0.0383], ["Ge", 0.8736, 0.6196, 0.0423], ["Ge", 0.9835, 0.2496, 0.0047], ["Ge", 0.2759, 0.9615, 0.99], ["Ge", 0.9801, 0.7651, 0.0028], ["Ge", 0.3057, 0.5, 0.9975], ["Ge", 0.4832, 0.2643, 0.0001], ["Ge", 0.7656, 0.9699, 0.996], ["Ge", 0.4787, 0.7459, 0.0018], ["Ge", 0.78, 0.4669, 0.0005], ["O", 0.3096, 0.7302, 0.6258], ["Ga", 0.0123, 0.9469, 0.7724], ["Ga", 0.5176, 0.3901, 0.5114], ["Ga", 0.8985, 0.6039, 0.5632], ["O", 0.8763, 0.8652, 0.9823], ["O", 0.318, 0.0994, 0.5568], ["Ga", 0.8222, 0.0581, 0.9076], ["O", 0.6197, 0.3856, 0.6334], ["O", 0.5198, 0.4948, 0.4721], ["Ga", 0.6152, 0.5765, 0.9318], ["O", 0.4904, 0.2304, 0.5198], ["O", 0.9439, 0.0369, 0.4768], ["Ga", 0.8896, 0.8466, 0.688], ["Ga", 0.8031, 0.4006, 0.5011], ["O", 0.6103, 0.8047, 0.8475], ["O", 0.8179, 0.7802, 0.4613], ["O", 0.8008, 0.5301, 0.607], ["Ga", 0.5006, 0.7756, 0.8897], ["O", 0.838, 0.2098, 0.804], ["Mg", 0.9896, 0.2572, 0.7843], ["O", 0.2138, 0.9664, 0.4984], ["O", 0.4092, 0.1339, 0.7395], ["O", 0.9938, 0.4743, 0.5717], ["Ga", 0.2129, 0.2781, 0.6403], ["O", 0.4149, 0.911, 0.8938], ["Ga", 0.376, 0.2826, 0.7206], ["Ga", 0.4279, 0.0414, 0.8595], ["Mg", 0.8801, 0.3892, 0.9198], ["Ga", 0.679, 0.2294, 0.6348], ["Ga", 0.7956, 0.2441, 0.8563], ["O", 0.1436, 0.7952, 0.8853], ["O", 0.1782, 0.3006, 0.5236], ["O", 0.8942, 0.3663, 0.9816], ["Mg", 0.9632, 0.5221, 0.8366], ["O", 0.3726, 0.9964, 0.6339], ["O", 0.6643, 0.6297, 0.4361], ["Ga", 0.8256, 0.5966, 0.6701], ["O", 0.6677, 0.5863, 0.8762], ["O", 0.9017, 0.2902, 0.5275], ["O", 0.365, 0.3614, 0.9852], ["Ga", 0.5774, 0.4575, 0.6819], ["O", 0.1969, 0.4258, 0.6681], ["O", 0.6434, 0.1685, 0.6829], ["O", 0.8836, 0.7017, 0.7168], ["Ga", 0.1677, 0.0323, 0.5439], ["O", 0.3074, 0.4176, 0.7417], ["Ga", 0.5235, 0.1154, 0.7768], ["O", 0.1495, 0.9185, 0.5853], ["Ga", 0.4949, 0.776, 0.7149], ["Ga", 0.178, 0.1345, 0.8281], ["O", 0.8851, 0.4113, 0.4518], ["Ga", 0.3633, 0.6074, 0.8243], ["O", 0.0721, 0.1986, 0.9655], ["O", 0.6279, 0.1145, 0.4413], ["O", 0.6771, 0.4888, 0.7907], ["Ga", 0.5413, 0.2874, 0.908], ["O", 0.1308, 0.1581, 0.4433], ["Ga", 0.2489, 0.9065, 0.8928], ["O", 0.0694, 0.0959, 0.7904], ["O", 0.6487, 0.3167, 0.8677], ["O", 0.6285, 0.7501, 0.9232], ["O", 0.9081, 0.5981, 0.7882], ["O", 0.516, 0.2607, 0.8004], ["O", 0.8728, 0.9244, 0.7974], ["O", 0.2896, 0.4037, 0.8758], ["O", 0.2664, 0.0165, 0.8496], ["O", 0.6046, 0.7565, 0.7566], ["O", 0.4467, 0.4662, 0.8174], ["O", 0.3875, 0.756, 0.8027], ["Ga", 0.3021, 0.8721, 0.6023], ["O", 0.4954, 0.9921, 0.8121], ["Ga", 0.6456, 0.0272, 0.7069], ["Ga", 0.3601, 0.0356, 0.6927], ["Ga", 0.0961, 0.9858, 0.6817], ["O", 0.1259, 0.5929, 0.7223], ["O", 0.272, 0.5612, 0.949], ["Ga", 0.5334, 0.8294, 0.7998], ["Ga", 0.8951, 0.1273, 0.5172], ["O", 0.7254, 0.0182, 0.9482], ["O", 0.6422, 0.8728, 0.5925], ["O", 0.5952, 0.1248, 0.5999], ["O", 0.6521, 0.4151, 0.5423], ["Ga", 0.3304, 0.2643, 0.5457], ["O", 0.2216, 0.574, 0.8001], ["Ga", 0.2412, 0.4202, 0.4888], ["Ga", 0.6481, 0.4909, 0.5897], ["O", 0.7511, 0.501, 0.949], ["O", 0.4918, 0.9934, 0.4827], ["O", 0.5517, 0.2163, 0.9557], ["Ga", 0.4209, 0.1193, 0.6021], ["Ga", 0.0678, 0.4511, 0.701], ["Ga", 0.0074, 0.673, 0.754], ["O", 0.4046, 0.8571, 0.5567], ["Mg", 0.7484, 0.6225, 0.7571], ["O", 0.3628, 0.4222, 0.5289], ["O", 0.8683, 0.2166, 0.9058], ["O", 0.9699, 0.9667, 0.7185], ["O", 0.0276, 0.1201, 0.5552], ["Ga", 0.7328, 0.7377, 0.8782], ["O", 0.4303, 0.5203, 0.6667], ["Ga", 0.5438, 0.7708, 0.5603], ["Ga", 0.9998, 0.8137, 0.9084], ["O", 0.8408, 0.2526, 0.6199], ["Ga", 0.3588, 0.8985, 0.5016], ["O", 0.846, 0.4148, 0.8587], ["O", 0.3112, 0.2026, 0.6781], ["Ga", 0.7252, 0.6781, 0.4897], ["Ga", 0.083, 0.1014, 0.9234], ["Ga", 0.9223, 0.4018, 0.6178], ["Ga", 0.5473, 0.4056, 0.7766], ["Ga", 0.6956, 0.4619, 0.845], ["Mg", 0.2494, 0.7354, 0.7642], ["Ga", 0.3653, 0.5126, 0.9083], ["O", 0.5517, 0.7377, 0.6644], ["O", 0.019, 0.8628, 0.6529], ["O", 0.0861, 0.1178, 0.6502], ["O", 0.5089, 0.4469, 0.9173], ["O", 0.3582, 0.6867, 0.7211], ["O", 0.3181, 0.3302, 0.4521], ["O", 0.7395, 0.9198, 0.6812], ["Ga", 0.296, 0.5408, 0.702], ["Ga", 0.5986, 0.1277, 0.4971], ["Ga", 0.1303, 0.3593, 0.8757], ["O", 0.2604, 0.2647, 0.8069], ["O", 0.1157, 0.5078, 0.4716], ["Ga", 0.7855, 0.0522, 0.8039], ["O", 0.0657, 0.3606, 0.746], ["Ga", 0.0463, 0.3266, 0.5514], ["O", 0.8725, 0.0018, 0.6003], ["O", 0.6068, 0.7491, 0.5134], ["O", 0.6699, 0.0597, 0.7618], ["Ga", 0.7149, 0.0159, 0.58], ["O", 0.0279, 0.7121, 0.9546], ["O", 0.4347, 0.1984, 0.8754], ["O", 0.2122, 0.9996, 0.9388], ["O", 0.3725, 0.8412, 0.9762], ["O", 0.3676, 0.9078, 0.4218], ["O", 0.3984, 0.6484, 0.8783], ["O", 0.1217, 0.1943, 0.8784], ["O", 0.3287, 0.7508, 0.4795], ["O", 0.4979, 0.9427, 0.7084], ["O", 0.7069, 0.2827, 0.4781], ["Mg", 0.0991, 0.5547, 0.9496], ["O", 0.5117, 0.6175, 0.973], ["Ga", 0.9916, 0.8658, 0.5986], ["O", 0.7427, 0.0731, 0.8586], ["O", 0.0922, 0.8035, 0.7703], ["O", 0.7001, 0.5467, 0.7011], ["Ga", 0.9716, 0.1401, 0.6116], ["O", 0.5479, 0.6259, 0.5914], ["O", 0.9719, 0.983, 0.9107], ["Ga", 0.1861, 0.4173, 0.7825], ["O", 0.8156, 0.5644, 0.5165], ["O", 0.5256, 0.3649, 0.7236], ["Ga", 0.677, 0.8167, 0.643], ["O", 0.0688, 0.3855, 0.8241], ["O", 0.9393, 0.7537, 0.566], ["O", 0.0401, 0.4576, 0.9064], ["O", 0.1486, 0.4719, 0.0037], ["O", 0.7348, 0.0787, 0.529], ["Ga", 0.3894, 0.3155, 0.8363], ["O", 0.9377, 0.4741, 0.6682], ["O", 0.2311, 0.9536, 0.7071], ["O", 0.0654, 0.2969, 0.6082], ["O", 0.8878, 0.7375, 0.8797], ["O", 0.3436, 0.2705, 0.6035], ["Ga", 0.4413, 0.6505, 0.6338], ["O", 0.8174, 0.7388, 0.6445]]}, "definitions": "The barrier for holes is the channel's valence edge less the insulator's, and that for electrons is the insulator's conduction edge less the channel's. By our own rule, the glass's valence edge passes over one filled level for every 20 anions, which in oxides usually puts it 0.2 to 0.7 eV under the highest, and with nitrogen can put it further. Its conduction edge passes over up to as many empty levels that are spread over fewer than ten atoms.", "run_times": ["r²SCAN and HSE06 on the channel's crystal in our DFT code (8 atoms): 44 s on 16 vCPUs (Intel Xeon).", "melt, quench and vibrations of the glass with PET-MAD, 6 runs (125 atoms): 1,055 to 1,255 s each on 4 vCPUs (Intel Xeon).", "r²SCAN relaxation of the glass in our DFT code, 6 runs (125 atoms): 165 to 654 s each on 16 vCPUs (AMD EPYC, Intel Xeon).", "levels of the glass in our DFT code, once with HSE06 and twice with dielectric-dependent PBE0, 6 runs (125 atoms): 412 to 789 s each on 16 vCPUs (AMD EPYC, Intel Xeon).", "melt and quench of the insulator on the channel with PET-MAD, 10 runs (256 atoms): 844 to 1,543 s each on 16 vCPUs (AMD EPYC, Intel Xeon).", "r²SCAN relaxation of the stack in our DFT code, 10 runs (256 atoms): 254 to 946 s each on 16 vCPUs (AMD EPYC, Intel Xeon)."]}